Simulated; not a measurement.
{"formula": "MoTeS", "space_group": "R3m", "property": "electric field gradients and quadrupole couplings", "method": {"name": "r²SCAN+rVV10", "program": "dft", "known_error": "In our tests on 74 crystals, 83 quadrupole couplings of various elements lay typically 10% from the measured ones, and within 25% four times in five, though small ones can be far off."}, "notes": ["The gradients are for atoms at rest. Vzz is the tensor's principal value of largest size. A coupling is the size of eQVzz/h, for the isotope's tabulated quadrupole moment Q (Stone, IAEA, INDC(NDS)-0833, 2021).", "Spin–orbit coupling is left out, which can move the gradients at and beside Te. In our tests it moved some heavy elements' by next to nothing, and Bi's in Bi₂Se₃ by over half.", "The remaining notes are on the crystal's structure and ground state.", "Without spin–orbit coupling, a narrow gap in r²SCAN+rVV10 of a compound of Sb, Te, Hg or Tl can be too wide as well as too narrow."], "values": {"sites": {"Mo": {"Vzz_1e21_V_per_m2": -5.87, "asymmetry": 0.0, "isotope": "95Mo", "quadrupole_coupling_size_MHz": 3.12, "highest_NQR_line_MHz": 0.936}, "Te": {"Vzz_1e21_V_per_m2": -22.9, "asymmetry": 0.0}, "S": {"Vzz_1e21_V_per_m2": -4.76, "asymmetry": 0.0, "Vzz_axis": "along c", "isotope": "33S", "quadrupole_coupling_size_MHz": 7.98, "highest_NQR_line_MHz": 3.99}}}, "structure": {"cell": {"a": 3.356, "c": 19.789}, "sites": [["Mo", "3a", 0, 0, 0], ["Te", "3a", 0, 0, 0.2377], ["S", "3a", 0, 0, 0.4073]], "relaxed_in": "r²SCAN+rVV10", "starting_structure": "a calculated one from the Open Quantum Materials Database"}, "ground_state": {"method": "r²SCAN+rVV10", "program": "dft", "energy_above_hull_meV_per_atom": 59, "magnetic_order": "none"}, "notes_on_the_results": {"notes": ["By Löwdin's projections, S's p orbital along the axis of Vzz holds 1.57 electrons, and the two across it 1.42 each on average. These counts move charge from anions to cations, so they compare only between sites with like neighbours, and to about 0.03 electron. In our tests an imbalance of under 0.2 electron followed the gradient poorly."]}, "run_times": {"this_property": ["r²SCAN+rVV10 single point with electric field gradients (3 atoms, 722 k-points): 9 s on 4 vCPUs (AMD EPYC).", "r²SCAN+rVV10 single point (3 atoms, 722 k-points): 11 s on 4 vCPUs (AMD EPYC).", "Together these used 80 vCPU-seconds."]}}